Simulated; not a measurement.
{"formula": "Ti3V3Pt2", "space_group": "Pmm2", "property": "relaxed structure and formation energy", "method": {"name": "r²SCAN", "program": "dft", "known_error": "On magnetic metals in our tests, it missed measured formation enthalpies by 0.08 eV per atom and volumes by 2% on average. Its competing phases and elements may have used any of our builds. Put on one zero, their energies agreed within 0.13 meV per atom in nine of ten, but about one magnetic run in fifty ended in another state."}, "notes": ["A learned potential took the relaxation's first steps, and DFT finished it. No distortion of lower symmetry was looked for, except any that an order of spins or orbitals brings, so the crystal may be unstable against one.", "The values with spin–orbit coupling rest on a further run, with no atom moved and the spins started along c. All the others leave it out.", "The hull is built from a list of measured and predicted phases of these elements, in the same method. Most of those were relaxed by a learned potential and then loosely by DFT, which in a few left the potential's cell as it was.", "In our tests the cohesive energies of 22 transition metals missed by 0.4 eV per atom on average, and a compound carries its elements' errors in proportion.", "The states at the Fermi level are averaged over about 0.1 eV.", "A label such as Ti1 counts that element's sites, in the structure's order.", "The formation energy is relative to ω-Ti (lower in r²SCAN than its usual form), bcc V and fcc Pt."], "caution": "Some of these results are doubtful; see the notes after them.", "values": {"formation_energy_eV_per_atom": -0.604, "energy_above_hull_meV_per_atom": 6, "cohesive_energy_eV_per_atom": 5.53, "band_gap_eV": 0.0, "states_at_fermi_level_per_eV_per_atom": 0.54, "unenhanced_sommerfeld_coefficient_mJ_per_K2_per_mol_of_atoms": 1.28, "density_g_per_cm3": 9.67, "volume_Å3_per_atom": 14.73, "magnetic_order": "antiferromagnetic", "kind_of_order_is_decided_in_this_method": true, "net_moment_μB_per_formula_unit": 0.0, "formation_energy_with_spin_orbit_eV_per_atom": -0.613, "band_gap_with_spin_orbit_eV": 0.0, "states_at_fermi_level_with_spin_orbit_per_eV_per_atom": 0.56, "dimensions_of_bonding": 3, "is_polar": true, "nearest_neighbours_Å": {"Ti–V": 2.42, "V–V": 2.43, "Ti–Ti": 2.44, "Ti–Pt": 2.72}, "neighbours": {"Ti1": "6 V (1 at 2.42, 1 at 2.49 and 4 at 3.00 Å), 4 Pt (2 at 2.72 and 2 at 2.76 Å) and 4 Ti at 3.01 Å", "Ti2": "4 Ti (1 at 2.44, 1 at 2.48 and 2 at 3.01 Å), 4 Pt (2 at 2.73, 1 at 2.75 and 1 at 2.76 Å) and 6 V (2 at 2.99, 2 at 3.00 and 2 at 3.02 Å)", "V1": "6 Ti (1 at 2.42, 1 at 2.49 and 4 at 3.00 Å), 4 Pt (2 at 2.73 and 2 at 2.76 Å) and 4 V at 3.00 Å", "V2": "4 V (1 at 2.43, 1 at 2.44 and 2 at 3.00 Å), 4 Pt (1 at 2.74 and 3 at 2.75 Å) and 6 Ti (2 at 2.99, 2 at 3.00 and 2 at 3.02 Å)", "Pt1": "6 Ti (4 at 2.73 and 2 at 2.76 Å) and 6 V (2 at 2.74, 2 at 2.75 and 2 at 2.76 Å) [icosahedron]", "Pt2": "6 Ti (2 at 2.72, 2 at 2.75 and 2 at 2.76 Å) and 6 V (2 at 2.73 and 4 at 2.75 Å) [icosahedron]"}, "lowest_mixture_of_other_formulas": [{"formula": "Ti2VPt", "space_group": "Ama2", "share_of_atoms": 0.571, "formation_energy_eV_per_atom": -0.639, "structure_is_from": "OQMD"}, {"formula": "V13Pt3", "space_group": "Fm-3", "share_of_atoms": 0.286, "formation_energy_eV_per_atom": -0.419, "structure_is_from": "our own calculations"}, {"formula": "Ti5Pt3", "space_group": "P-4m2", "share_of_atoms": 0.143, "formation_energy_eV_per_atom": -0.866, "structure_is_by_analogy": true}], "energy_above_that_mixture_meV_per_atom": 5}, "structure": {"cell": {"a": 4.878, "b": 4.916, "c": 4.916}, "sites": [["Ti", "1a", 0, 0, 0], ["Ti", "2h", 0.5, 0.2521, 0.257], ["V", "1a", 0, 0, 0.5071], ["V", "2f", 0.2494, 0.5, 0.7526], ["Pt", "1b", 0, 0.5, 0.2538], ["Pt", "1c", 0.5, 0, 0.756]], "relaxed_in": "r²SCAN", "before_relaxation": {"source": "a calculated one from the Open Quantum Materials Database", "space_group": "Pmm2", "cell": {"a": 4.887, "b": 4.911, "c": 4.894}, "sites": [["Ti", "1a", 0, 0, 0], ["Ti", "2h", 0.5, 0.252, 0.2538], ["V", "1a", 0, 0, 0.5061], ["V", "2f", 0.2491, 0.5, 0.7523], ["Pt", "1b", 0, 0.5, 0.2545], ["Pt", "1c", 0.5, 0, 0.7518]]}}, "notes_on_the_results": {"notes": ["The crystal lies 6 meV per atom above another structure of this formula, one from OQMD in space group R32. That structure has a formation energy of −0.610 eV per atom and 14.8 Å³ per atom, and is listed with 8 atoms in its primitive cell. On its own mesh of k-points, that structure's gap is zero in r²SCAN.", "Only some starts reach its moments, and DFT often gives such a metal moments that the real one lacks, so this one's may not be real."]}, "run_times": {"relaxation_and_ground_state": ["The learned potential PET-OMat, first guess at the structure, which DFT may not use (8 atoms): 10 s on 4 vCPUs (AMD EPYC).", "r²SCAN single point, 12 runs (8 atoms): from 16 s (384 k-points, light settings) to 41 s (360 k-points, spin-polarised, light settings) on 4 vCPUs (AMD EPYC), summing to 5.1 min.", "r²SCAN single point, 9 runs (spin-polarised): from 18 s (16 atoms, 180 k-points, light settings) to 74 s (32 atoms, 96 k-points, light settings) on 16 vCPUs (AMD EPYC), summing to 5.2 min.", "r²SCAN relaxation, 3 runs (5 steps): from 14 s (8 atoms, 320 k-points) to 43 s (16 atoms, 160 k-points, spin-polarised) on 16 vCPUs (AMD EPYC), summing to 73 s.", "r²SCAN single point with band energies (16 atoms, 350 k-points, bands at 171 k-points, spin-polarised): 80 s on 16 vCPUs (AMD EPYC).", "r²SCAN single point with density of states (16 atoms, 90 k-points, 720-point k-mesh for the density of states, spin-polarised): 27 s on 16 vCPUs (AMD EPYC).", "r²SCAN+SOC single point with density of states (16 atoms, 90 k-points, 720-point k-mesh for the density of states): 93 s on 16 vCPUs (AMD EPYC).", "Together these used 3.0 vCPU-hours."]}}